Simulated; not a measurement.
{"series": "dissociative adsorption, as the cover of the other sites changes (reaction: SnH₄(g) → SnH₃* + H*; crystal: Si; face: (001)-2×1; at the two atoms of one dimer (bare Si and bare Ge))", "what_changes": "the cover of the other sites", "about": "These values are gathered from the members' own records, and the series may have further members that aren't given here. A pair of members is compared in the methods that have both. The methods disagree on it if two put it in opposite orders, each by more than any stated margin, and it's otherwise too close to tell if one is within that margin. Signs are counted likewise. A percentage is null where the mean size is within the margin. Agreement between methods doesn't show that they're right.", "quantities": [{"quantity": "the barrier from the lowest earlier minimum on the surface to the saddle, in eV", "methods_and_checks": [{"for": ["H"], "about": "Plane-wave PAW DFT on slabs in the DFT code, with no zero-point terms. A learned potential proposed the structures, r²SCAN+rVV10 converged them, and any other method is a single point on those. This sort of step missed our check against measurements. Against 3 measured activation energies of hydrides' and HCl's sticking on Si(001) and Ge(001), with zero-point terms added and the lowest of our mechanisms for each, r²SCAN+rVV10 was off by 0.33 eV on average (98% of their mean size), and too low in each. On the same structures the error was 0.26 eV (77%) in HSE06-D3(BJ), 0.21 eV (62%) in rev-vdW-DF2, 0.19 eV (57%) in RPBE. An apparent activation energy of sticking is only a rough measure of the saddle's energy from the gas. RPBE has no dispersion term, so can put a state that dispersion binds, as it does a large adsorbed molecule, far too high. The methods' agreement is therefore also counted without it. A value “on a cluster” is a hybrid's on the slab, corrected to the named method on a cluster that is cut from it, and so isn't independent of that hybrid's."}, {"for": ["none"], "about": "Plane-wave PAW DFT on slabs in the DFT code, with no zero-point terms. A learned potential proposed the structures, r²SCAN+rVV10 converged them, and any other method is a single point on those. This sort of step missed our check against measurements. Against 3 measured activation energies of hydrides' and HCl's sticking on Si(001) and Ge(001), with zero-point terms added and the lowest of our mechanisms for each, r²SCAN+rVV10 was off by 0.33 eV on average (98% of their mean size), and too low in each. On the same structures the error was 0.26 eV (77%) in HSE06-D3(BJ), 0.21 eV (62%) in rev-vdW-DF2, 0.19 eV (57%) in RPBE. An apparent activation energy of sticking is only a rough measure of the saddle's energy from the gas. RPBE has no dispersion term, so can put a state that dispersion binds, as it does a large adsorbed molecule, far too high. The methods' agreement is therefore also counted without it."}], "members": [{"member": "H", "r²SCAN+rVV10": 0.05, "CCSD(T) on a cluster": 0.13, "HSE06-D3(BJ)": 0.11, "rev-vdW-DF2": 0.1, "RPBE": 0.06, "ωB97M-V": 0.14}, {"member": "none", "note": "Its own record lists a doubt.", "r²SCAN+rVV10": 0.05, "HSE06-D3(BJ)": 0.08, "rev-vdW-DF2": 0.09, "RPBE": 0.1}], "agreement": {"margin": 0.03, "all methods but CCSD(T) on a cluster and RPBE": {"on_each_member's_sign": {"agree": 2, "disagree": 0}, "on_each_pair's_order": {"agree": 0, "disagree": 0, "too_close_to_tell": 1}}, "all methods": {"on_each_member's_sign": {"agree": 2, "disagree": 0}, "on_each_pair's_order": {"agree": 0, "disagree": 0, "too_close_to_tell": 1}}, "HSE06-D3(BJ) against r²SCAN+rVV10": {"on_each_member's_sign": {"agree": 2, "disagree": 0}, "on_each_pair's_order": {"agree": 0, "disagree": 0, "too_close_to_tell": 1}, "mean_difference": 0.045, "mean_absolute_difference_as_percent_of_the_mean_size": 90.0, "mean_absolute_difference_in_changes_between_members_as_percent_of_their_mean_size": null}, "rev-vdW-DF2 against r²SCAN+rVV10": {"on_each_member's_sign": {"agree": 2, "disagree": 0}, "on_each_pair's_order": {"agree": 0, "disagree": 0, "too_close_to_tell": 1}, "mean_difference": 0.045, "mean_absolute_difference_as_percent_of_the_mean_size": 90.0, "mean_absolute_difference_in_changes_between_members_as_percent_of_their_mean_size": null}, "RPBE against r²SCAN+rVV10": {"on_each_member's_sign": {"agree": 2, "disagree": 0}, "on_each_pair's_order": {"agree": 0, "disagree": 0, "too_close_to_tell": 1}, "mean_difference": 0.03, "mean_absolute_difference_as_percent_of_the_mean_size": 60.0, "mean_absolute_difference_in_changes_between_members_as_percent_of_their_mean_size": null}}}, {"quantity": "the largest rise on the whole way from the reactants to the products, any desorption included, in eV", "methods_and_checks": [{"for": ["H"], "about": "Plane-wave PAW DFT on slabs in the DFT code, with no zero-point terms. A learned potential proposed the structures, r²SCAN+rVV10 converged them, and any other method is a single point on those. This sort of step missed our check against measurements. Against 3 measured activation energies of hydrides' and HCl's sticking on Si(001) and Ge(001), with zero-point terms added and the lowest of our mechanisms for each, r²SCAN+rVV10 was off by 0.33 eV on average (98% of their mean size), and too low in each. On the same structures the error was 0.26 eV (77%) in HSE06-D3(BJ), 0.21 eV (62%) in rev-vdW-DF2, 0.19 eV (57%) in RPBE. An apparent activation energy of sticking is only a rough measure of the saddle's energy from the gas. RPBE has no dispersion term, so can put a state that dispersion binds, as it does a large adsorbed molecule, far too high. The methods' agreement is therefore also counted without it. A value “on a cluster” is a hybrid's on the slab, corrected to the named method on a cluster that is cut from it, and so isn't independent of that hybrid's."}, {"for": ["none"], "about": "Plane-wave PAW DFT on slabs in the DFT code, with no zero-point terms. A learned potential proposed the structures, r²SCAN+rVV10 converged them, and any other method is a single point on those. This sort of step missed our check against measurements. Against 3 measured activation energies of hydrides' and HCl's sticking on Si(001) and Ge(001), with zero-point terms added and the lowest of our mechanisms for each, r²SCAN+rVV10 was off by 0.33 eV on average (98% of their mean size), and too low in each. On the same structures the error was 0.26 eV (77%) in HSE06-D3(BJ), 0.21 eV (62%) in rev-vdW-DF2, 0.19 eV (57%) in RPBE. An apparent activation energy of sticking is only a rough measure of the saddle's energy from the gas. RPBE has no dispersion term, so can put a state that dispersion binds, as it does a large adsorbed molecule, far too high. The methods' agreement is therefore also counted without it."}], "members": [{"member": "H", "r²SCAN+rVV10": 0.05, "CCSD(T) on a cluster": 0.13, "HSE06-D3(BJ)": 0.11, "rev-vdW-DF2": 0.1, "RPBE": 0.06, "ωB97M-V": 0.14}, {"member": "none", "note": "Its own record lists a doubt.", "r²SCAN+rVV10": 0.05, "HSE06-D3(BJ)": 0.08, "rev-vdW-DF2": 0.09, "RPBE": 0.1}], "agreement": {"margin": 0.03, "all methods but CCSD(T) on a cluster and RPBE": {"on_each_member's_sign": {"agree": 2, "disagree": 0}, "on_each_pair's_order": {"agree": 0, "disagree": 0, "too_close_to_tell": 1}}, "all methods": {"on_each_member's_sign": {"agree": 2, "disagree": 0}, "on_each_pair's_order": {"agree": 0, "disagree": 0, "too_close_to_tell": 1}}, "HSE06-D3(BJ) against r²SCAN+rVV10": {"on_each_member's_sign": {"agree": 2, "disagree": 0}, "on_each_pair's_order": {"agree": 0, "disagree": 0, "too_close_to_tell": 1}, "mean_difference": 0.045, "mean_absolute_difference_as_percent_of_the_mean_size": 90.0, "mean_absolute_difference_in_changes_between_members_as_percent_of_their_mean_size": null}, "rev-vdW-DF2 against r²SCAN+rVV10": {"on_each_member's_sign": {"agree": 2, "disagree": 0}, "on_each_pair's_order": {"agree": 0, "disagree": 0, "too_close_to_tell": 1}, "mean_difference": 0.045, "mean_absolute_difference_as_percent_of_the_mean_size": 90.0, "mean_absolute_difference_in_changes_between_members_as_percent_of_their_mean_size": null}, "RPBE against r²SCAN+rVV10": {"on_each_member's_sign": {"agree": 2, "disagree": 0}, "on_each_pair's_order": {"agree": 0, "disagree": 0, "too_close_to_tell": 1}, "mean_difference": 0.03, "mean_absolute_difference_as_percent_of_the_mean_size": 60.0, "mean_absolute_difference_in_changes_between_members_as_percent_of_their_mean_size": null}}}, {"quantity": "the saddle's energy from the gas, in eV", "methods_and_checks": [{"for": ["H"], "about": "Plane-wave PAW DFT on slabs in the DFT code, with no zero-point terms. A learned potential proposed the structures, r²SCAN+rVV10 converged them, and any other method is a single point on those. This sort of step missed our check against measurements. Against 3 measured activation energies of hydrides' and HCl's sticking on Si(001) and Ge(001), with zero-point terms added and the lowest of our mechanisms for each, r²SCAN+rVV10 was off by 0.33 eV on average (98% of their mean size), and too low in each. On the same structures the error was 0.26 eV (77%) in HSE06-D3(BJ), 0.21 eV (62%) in rev-vdW-DF2, 0.19 eV (57%) in RPBE. An apparent activation energy of sticking is only a rough measure of the saddle's energy from the gas. RPBE has no dispersion term, so can put a state that dispersion binds, as it does a large adsorbed molecule, far too high. The methods' agreement is therefore also counted without it. A value “on a cluster” is a hybrid's on the slab, corrected to the named method on a cluster that is cut from it, and so isn't independent of that hybrid's."}, {"for": ["none"], "about": "Plane-wave PAW DFT on slabs in the DFT code, with no zero-point terms. A learned potential proposed the structures, r²SCAN+rVV10 converged them, and any other method is a single point on those. This sort of step missed our check against measurements. Against 3 measured activation energies of hydrides' and HCl's sticking on Si(001) and Ge(001), with zero-point terms added and the lowest of our mechanisms for each, r²SCAN+rVV10 was off by 0.33 eV on average (98% of their mean size), and too low in each. On the same structures the error was 0.26 eV (77%) in HSE06-D3(BJ), 0.21 eV (62%) in rev-vdW-DF2, 0.19 eV (57%) in RPBE. An apparent activation energy of sticking is only a rough measure of the saddle's energy from the gas. RPBE has no dispersion term, so can put a state that dispersion binds, as it does a large adsorbed molecule, far too high. The methods' agreement is therefore also counted without it."}], "members": [{"member": "H", "r²SCAN+rVV10": -0.6, "CCSD(T) on a cluster": -0.55, "HSE06-D3(BJ)": -0.7, "rev-vdW-DF2": -0.48, "RPBE": -0.07, "ωB97M-V": -0.59}, {"member": "none", "note": "Its own record lists a doubt.", "r²SCAN+rVV10": -0.69, "HSE06-D3(BJ)": -0.75, "rev-vdW-DF2": -0.53, "RPBE": -0.13}], "agreement": {"margin": 0.03, "all methods but CCSD(T) on a cluster and RPBE": {"on_each_member's_sign": {"agree": 2, "disagree": 0}, "on_each_pair's_order": {"agree": 1, "disagree": 0}}, "all methods": {"on_each_member's_sign": {"agree": 2, "disagree": 0}, "on_each_pair's_order": {"agree": 1, "disagree": 0}}, "HSE06-D3(BJ) against r²SCAN+rVV10": {"on_each_member's_sign": {"agree": 2, "disagree": 0}, "on_each_pair's_order": {"agree": 1, "disagree": 0}, "mean_difference": -0.08, "mean_absolute_difference_as_percent_of_the_mean_size": 12.4, "mean_absolute_difference_in_changes_between_members_as_percent_of_their_mean_size": 44.4}, "rev-vdW-DF2 against r²SCAN+rVV10": {"on_each_member's_sign": {"agree": 2, "disagree": 0}, "on_each_pair's_order": {"agree": 1, "disagree": 0}, "mean_difference": 0.14, "mean_absolute_difference_as_percent_of_the_mean_size": 21.7, "mean_absolute_difference_in_changes_between_members_as_percent_of_their_mean_size": 44.4}, "RPBE against r²SCAN+rVV10": {"on_each_member's_sign": {"agree": 2, "disagree": 0}, "on_each_pair's_order": {"agree": 1, "disagree": 0}, "mean_difference": 0.545, "mean_absolute_difference_as_percent_of_the_mean_size": 84.5, "mean_absolute_difference_in_changes_between_members_as_percent_of_their_mean_size": 33.3}}}, {"quantity": "the adsorption energy, in eV", "methods_and_checks": [{"for": ["H"], "about": "Plane-wave PAW DFT on slabs in the DFT code, with no zero-point terms. A learned potential proposed the structures, r²SCAN+rVV10 converged them, and any other method is a single point on those. This sort of step missed our check against measurements. Against 3 measured activation energies of hydrides' and HCl's sticking on Si(001) and Ge(001), with zero-point terms added and the lowest of our mechanisms for each, r²SCAN+rVV10 was off by 0.33 eV on average (98% of their mean size), and too low in each. On the same structures the error was 0.26 eV (77%) in HSE06-D3(BJ), 0.21 eV (62%) in rev-vdW-DF2, 0.19 eV (57%) in RPBE. An apparent activation energy of sticking is only a rough measure of the saddle's energy from the gas. RPBE has no dispersion term, so can put a state that dispersion binds, as it does a large adsorbed molecule, far too high. The methods' agreement is therefore also counted without it. A value “on a cluster” is a hybrid's on the slab, corrected to the named method on a cluster that is cut from it, and so isn't independent of that hybrid's."}, {"for": ["none"], "about": "Plane-wave PAW DFT on slabs in the DFT code, with no zero-point terms. A learned potential proposed the structures, r²SCAN+rVV10 converged them, and any other method is a single point on those. This sort of step missed our check against measurements. Against 3 measured activation energies of hydrides' and HCl's sticking on Si(001) and Ge(001), with zero-point terms added and the lowest of our mechanisms for each, r²SCAN+rVV10 was off by 0.33 eV on average (98% of their mean size), and too low in each. On the same structures the error was 0.26 eV (77%) in HSE06-D3(BJ), 0.21 eV (62%) in rev-vdW-DF2, 0.19 eV (57%) in RPBE. An apparent activation energy of sticking is only a rough measure of the saddle's energy from the gas. RPBE has no dispersion term, so can put a state that dispersion binds, as it does a large adsorbed molecule, far too high. The methods' agreement is therefore also counted without it."}], "members": [{"member": "H", "r²SCAN+rVV10": -0.65, "CCSD(T) on a cluster": -0.67, "HSE06-D3(BJ)": -0.81, "rev-vdW-DF2": -0.57, "RPBE": 0.07, "ωB97M-V": -0.72}, {"member": "none", "note": "Its own record lists a doubt.", "r²SCAN+rVV10": -0.74, "HSE06-D3(BJ)": -0.82, "rev-vdW-DF2": -0.63, "RPBE": -0.23}], "agreement": {"margin": 0.03, "all methods but CCSD(T) on a cluster and RPBE": {"on_each_member's_sign": {"agree": 2, "disagree": 0}, "on_each_pair's_order": {"agree": 0, "disagree": 0, "too_close_to_tell": 1}}, "all methods": {"on_each_member's_sign": {"agree": 1, "disagree": 1}, "on_each_pair's_order": {"agree": 0, "disagree": 0, "too_close_to_tell": 1}}, "HSE06-D3(BJ) against r²SCAN+rVV10": {"on_each_member's_sign": {"agree": 2, "disagree": 0}, "on_each_pair's_order": {"agree": 0, "disagree": 0, "too_close_to_tell": 1}, "mean_difference": -0.12, "mean_absolute_difference_as_percent_of_the_mean_size": 17.3, "mean_absolute_difference_in_changes_between_members_as_percent_of_their_mean_size": 88.9}, "rev-vdW-DF2 against r²SCAN+rVV10": {"on_each_member's_sign": {"agree": 2, "disagree": 0}, "on_each_pair's_order": {"agree": 1, "disagree": 0}, "mean_difference": 0.095, "mean_absolute_difference_as_percent_of_the_mean_size": 13.7, "mean_absolute_difference_in_changes_between_members_as_percent_of_their_mean_size": 33.3}, "RPBE against r²SCAN+rVV10": {"on_each_member's_sign": {"agree": 1, "disagree": 1}, "on_each_pair's_order": {"agree": 1, "disagree": 0}, "mean_difference": 0.615, "mean_absolute_difference_as_percent_of_the_mean_size": 88.5, "mean_absolute_difference_in_changes_between_members_as_percent_of_their_mean_size": 233.3}}}, {"quantity": "the reaction energy, in eV", "methods_and_checks": [{"for": ["H"], "about": "Plane-wave PAW DFT on slabs in the DFT code, with no zero-point terms. A learned potential proposed the structures, r²SCAN+rVV10 converged them, and any other method is a single point on those. This sort of step missed our check against measurements. Against 3 measured activation energies of hydrides' and HCl's sticking on Si(001) and Ge(001), with zero-point terms added and the lowest of our mechanisms for each, r²SCAN+rVV10 was off by 0.33 eV on average (98% of their mean size), and too low in each. On the same structures the error was 0.26 eV (77%) in HSE06-D3(BJ), 0.21 eV (62%) in rev-vdW-DF2, 0.19 eV (57%) in RPBE. An apparent activation energy of sticking is only a rough measure of the saddle's energy from the gas. RPBE has no dispersion term, so can put a state that dispersion binds, as it does a large adsorbed molecule, far too high. The methods' agreement is therefore also counted without it. A value “on a cluster” is a hybrid's on the slab, corrected to the named method on a cluster that is cut from it, and so isn't independent of that hybrid's."}, {"for": ["none"], "about": "Plane-wave PAW DFT on slabs in the DFT code, with no zero-point terms. A learned potential proposed the structures, r²SCAN+rVV10 converged them, and any other method is a single point on those. This sort of step missed our check against measurements. Against 3 measured activation energies of hydrides' and HCl's sticking on Si(001) and Ge(001), with zero-point terms added and the lowest of our mechanisms for each, r²SCAN+rVV10 was off by 0.33 eV on average (98% of their mean size), and too low in each. On the same structures the error was 0.26 eV (77%) in HSE06-D3(BJ), 0.21 eV (62%) in rev-vdW-DF2, 0.19 eV (57%) in RPBE. An apparent activation energy of sticking is only a rough measure of the saddle's energy from the gas. RPBE has no dispersion term, so can put a state that dispersion binds, as it does a large adsorbed molecule, far too high. The methods' agreement is therefore also counted without it."}], "members": [{"member": "H", "r²SCAN+rVV10": -2.5, "CCSD(T) on a cluster": -2.63, "HSE06-D3(BJ)": -2.62, "rev-vdW-DF2": -2.22, "RPBE": -1.78, "ωB97M-V": -2.62}, {"member": "none", "note": "Its own record lists a doubt.", "r²SCAN+rVV10": -2.31, "HSE06-D3(BJ)": -2.4, "rev-vdW-DF2": -2.02, "RPBE": -1.6}], "agreement": {"margin": 0.03, "all methods but CCSD(T) on a cluster and RPBE": {"on_each_member's_sign": {"agree": 2, "disagree": 0}, "on_each_pair's_order": {"agree": 1, "disagree": 0}}, "all methods": {"on_each_member's_sign": {"agree": 2, "disagree": 0}, "on_each_pair's_order": {"agree": 1, "disagree": 0}}, "HSE06-D3(BJ) against r²SCAN+rVV10": {"on_each_member's_sign": {"agree": 2, "disagree": 0}, "on_each_pair's_order": {"agree": 1, "disagree": 0}, "mean_difference": -0.105, "mean_absolute_difference_as_percent_of_the_mean_size": 4.4, "mean_absolute_difference_in_changes_between_members_as_percent_of_their_mean_size": 15.8}, "rev-vdW-DF2 against r²SCAN+rVV10": {"on_each_member's_sign": {"agree": 2, "disagree": 0}, "on_each_pair's_order": {"agree": 1, "disagree": 0}, "mean_difference": 0.285, "mean_absolute_difference_as_percent_of_the_mean_size": 11.9, "mean_absolute_difference_in_changes_between_members_as_percent_of_their_mean_size": 5.3}, "RPBE against r²SCAN+rVV10": {"on_each_member's_sign": {"agree": 2, "disagree": 0}, "on_each_pair's_order": {"agree": 1, "disagree": 0}, "mean_difference": 0.715, "mean_absolute_difference_as_percent_of_the_mean_size": 29.7, "mean_absolute_difference_in_changes_between_members_as_percent_of_their_mean_size": 5.3}}}]}